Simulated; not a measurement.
{"formula": "LiAgPu2S4", "space_group": "P2/m", "property": "magnetic ordering temperature, exchange couplings and magnons", "method": {"name": "r²SCAN fit to collinear orders' energies, with a classical Monte Carlo", "program": "The DFT code and UppASD 6.0.2", "known_error": "Our tests had too few crystals with such spins to give its error."}, "notes": ["These values belong to the calculated collinear order, which may well not be the real one, and another order would have others.", "The couplings are from the energies of collinear orders, with the relaxed crystal held. 37 runs were made, in cells of up to 32 atoms. The k-meshes have 24 to 96 points.", "The Curie–Weiss temperature is much rougher than an ordering temperature, and can have the wrong sign where couplings compete.", "With the same couplings, quantum spins S would have mean-field and Curie–Weiss temperatures (S + 1)/S times as large as these classical ones.", "An element's sites are numbered as they come in the structure.", "The remaining notes are on the crystal's structure and ground state.", "A partly filled 5f shell has several states in r²SCAN, and a calculation can end in one that is up to 0.1 eV per atom above the lowest, with another gap and another ranking of the magnetic orders.", "r²SCAN puts the filled 5f levels of plutonium too high and the empty ones too low, so the real gap may be much wider than r²SCAN's.", "The ground state's two gaps alone don't show whether spin–orbit coupling has inverted the bands.", "r²SCAN can choose the wrong magnetic order, or give one to a crystal that really has none."], "caution": "Some of these results are doubtful; see the notes after them.", "structure": {"cell": {"a": 6.507, "b": 4.081, "c": 7.045, "beta": 111.27}, "sites": [["Li", "1a", 0, 0, 0], ["Ag", "1f", 0, 0.5, 0.5], ["Pu", "1e", 0.5, 0.5, 0], ["Pu", "1g", 0.5, 0, 0.5], ["S", "2m", 0.2497, 0, 0.7545], ["S", "2n", 0.2519, 0.5, 0.2463]], "relaxed_in": "r²SCAN", "starting_structure": "a calculated one from the Alexandria database"}, "values": {"curie_temperature_K": null}, "ground_state": {"method": "r²SCAN", "program": "dft", "energy_above_hull_meV_per_atom": 23, "magnetic_order": "ferromagnetic", "kind_of_order_is_decided_in_this_method": false}, "notes_on_the_results": {"notes": ["The fit is too poor for any of the figures below to be given as a value. Such a misfit comes from couplings of more than two spins, from orbitals that are filled differently in different orders, or from longer couplings than could be fitted.", "They are fitted to E = −Σ J e·e over pairs of unit vectors, so a positive J favours parallel spins. There are 7 couplings, out to 7.0 Å, which take in those of longer bonds. Of the couplings, 6 are too small to tell from none, and taken as none. The fit has no separate term for one bond within that reach, at 7.05 Å, so its coupling is either missing or taken in by others. The model lacks a coupling between spins two steps apart along a row of neighbours, at 8.2 Å. The fit misses the energies by 5.5 meV per spin, where those energies span 50 meV per spin. The spins are Pu1 5.0 and Pu2 5.0 μB, by the orders' net moments. Spin–orbit coupling is left out, and the functional describes the f moments of Pu badly, so what follows may be far from the truth.", "The chief couplings in meV, each with the first atom's number of such neighbours: Pu1–Pu2 +9.4 (4 at 4.07 Å).", "All of one atom's couplings add up to: Pu1 +37.8, Pu2 +37.8 meV.", "In the model this order is stable against every small turn, so no spiral, canting or other order lies lower.", "In a classical Monte Carlo (UppASD) it orders at 61 K, against 146 K in mean field. In one direction its order has next to no stiffness, since its layers or chains are hardly coupled or since couplings cancel, and a lone layer or chain of such spins never quite orders. So the Monte Carlo's figure is only an estimate: the temperature at which the order spreads across the finite sample that was simulated, or across one of its layers. Whether and where the real crystal orders would depend on its anisotropy and on quantum fluctuations, which are left out. The Curie–Weiss temperature is +146 K for these classical spins.", "Magnons, by UppASD's linear spin-wave theory without anisotropy: their band is 30 meV wide, and some spins twist almost freely, at least in one direction, so no stiffness is given for the long waves.", "The remaining notes are on the crystal's structure and ground state.", "The ground state's moments on plutonium are the spins alone, without the orbital moments that spin–orbit coupling brings. The real moments on plutonium, and their order, may be quite different, or they may vanish.", "The magnetic order is undecided, since the runs disagree on how the lowest states rank."]}, "run_times": {"this_property": ["r²SCAN single point, 35 runs (spin-polarised): from 28 s (16 atoms, 48 k-points) to 20 min (32 atoms, 36 k-points) on 16 vCPUs, summing to 85 min.", "r²SCAN single point, 2 runs (8 atoms, 96 k-points, spin-polarised): 1.9 min each on 4 vCPUs (Intel Xeon).", "UppASD, classical Heisenberg Monte Carlo temperature scan with the model's ground state and spin waves (2 spins and 4 couplings per cell, supercells of some thousands of spins): 32 s on 16 vCPUs (AMD EPYC).", "Together these used 23 vCPU-hours."]}}